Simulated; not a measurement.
{"series": "recombinative desorption, as the reaction changes (crystal: GaAs; face: (110); cover of the other sites: none; site: two bonded surface atoms; strain: strained by +1.5% in its plane)", "what_changes": "the reaction", "about": "These values are gathered from the members' own records, and the series may have further members that aren't given here. A pair of members is compared in the methods that have both. The methods disagree on it if two put it in opposite orders, each by more than any stated margin, and it's otherwise too close to tell if one is within that margin. Signs are counted likewise. A percentage is null where the mean size is within the margin. Agreement between methods doesn't show that they're right.", "quantities": [{"quantity": "the barrier from the lowest earlier minimum on the surface to the saddle, in eV", "methods_and_checks": ["Plane-wave PAW DFT on slabs in the DFT code, with no zero-point terms. A learned potential proposed the structures, r²SCAN+rVV10 converged them, and any other method is a single point on those. This sort of step missed our check against measurements. Against 6 measured barriers to the desorption of H₂ from Si, Ge and diamond, and of HCl and HBr from Ge, with zero-point terms added and the lowest of our mechanisms for each, r²SCAN+rVV10 was off by 0.33 eV on average (15% of their mean size), and too high in 4. On the same structures the error was 0.34 eV (15%) in HSE06-D3(BJ), 0.43 eV (19%) in rev-vdW-DF2, 0.49 eV (21%) in RPBE. Of 8 differences over 0.3 eV between those cases, r²SCAN+rVV10 had the right sign in 8, and was off by 0.63 eV (39%) on average. Most of the references rest on desorption peaks with an assumed prefactor, and are uncertain by about 15%. The largest misses, on diamond, are each for one mechanism. RPBE has no dispersion term, so can put a state that dispersion binds, as it does a large adsorbed molecule, far too high. The methods' agreement is therefore also counted without it."], "members": [{"member": "CH₃* + H* → CH₄(g), at two bonded surface atoms (Ga–CH₃ and As–H)", "note": "Its own record lists a doubt.", "r²SCAN+rVV10": 1.56, "HSE06-D3(BJ)": 1.64, "rev-vdW-DF2": 1.47, "RPBE": 1.5, "ωB97M-V": 1.84}, {"member": "H* + H* → H₂(g), at two bonded surface atoms (Ga–H and As–H)", "note": "Its own record lists a doubt.", "r²SCAN+rVV10": 1.39, "HSE06-D3(BJ)": 1.46, "rev-vdW-DF2": 1.3, "RPBE": 1.3, "ωB97M-V": 1.66}], "agreement": {"margin": 0.03, "all methods but RPBE": {"on_each_member's_sign": {"agree": 2, "disagree": 0}, "on_each_pair's_order": {"agree": 1, "disagree": 0}}, "all methods": {"on_each_member's_sign": {"agree": 2, "disagree": 0}, "on_each_pair's_order": {"agree": 1, "disagree": 0}}, "HSE06-D3(BJ) against r²SCAN+rVV10": {"on_each_member's_sign": {"agree": 2, "disagree": 0}, "on_each_pair's_order": {"agree": 1, "disagree": 0}, "mean_difference": 0.075, "mean_absolute_difference_as_percent_of_the_mean_size": 5.1, "mean_absolute_difference_in_changes_between_members_as_percent_of_their_mean_size": 5.9}, "rev-vdW-DF2 against r²SCAN+rVV10": {"on_each_member's_sign": {"agree": 2, "disagree": 0}, "on_each_pair's_order": {"agree": 1, "disagree": 0}, "mean_difference": -0.09, "mean_absolute_difference_as_percent_of_the_mean_size": 6.1, "mean_absolute_difference_in_changes_between_members_as_percent_of_their_mean_size": 0.0}, "ωB97M-V against r²SCAN+rVV10": {"on_each_member's_sign": {"agree": 2, "disagree": 0}, "on_each_pair's_order": {"agree": 1, "disagree": 0}, "mean_difference": 0.275, "mean_absolute_difference_as_percent_of_the_mean_size": 18.6, "mean_absolute_difference_in_changes_between_members_as_percent_of_their_mean_size": 5.9}, "RPBE against r²SCAN+rVV10": {"on_each_member's_sign": {"agree": 2, "disagree": 0}, "on_each_pair's_order": {"agree": 1, "disagree": 0}, "mean_difference": -0.075, "mean_absolute_difference_as_percent_of_the_mean_size": 5.1, "mean_absolute_difference_in_changes_between_members_as_percent_of_their_mean_size": 17.6}}}, {"quantity": "the largest rise on the whole way from the reactants to the products, any desorption included, in eV", "methods_and_checks": ["Plane-wave PAW DFT on slabs in the DFT code, with no zero-point terms. A learned potential proposed the structures, r²SCAN+rVV10 converged them, and any other method is a single point on those. This sort of step missed our check against measurements. Against 6 measured barriers to the desorption of H₂ from Si, Ge and diamond, and of HCl and HBr from Ge, with zero-point terms added and the lowest of our mechanisms for each, r²SCAN+rVV10 was off by 0.33 eV on average (15% of their mean size), and too high in 4. On the same structures the error was 0.34 eV (15%) in HSE06-D3(BJ), 0.43 eV (19%) in rev-vdW-DF2, 0.49 eV (21%) in RPBE. Of 8 differences over 0.3 eV between those cases, r²SCAN+rVV10 had the right sign in 8, and was off by 0.63 eV (39%) on average. Most of the references rest on desorption peaks with an assumed prefactor, and are uncertain by about 15%. The largest misses, on diamond, are each for one mechanism. RPBE has no dispersion term, so can put a state that dispersion binds, as it does a large adsorbed molecule, far too high. The methods' agreement is therefore also counted without it."], "members": [{"member": "CH₃* + H* → CH₄(g), at two bonded surface atoms (Ga–CH₃ and As–H)", "note": "Its own record lists a doubt.", "r²SCAN+rVV10": 1.56, "HSE06-D3(BJ)": 1.64, "rev-vdW-DF2": 1.47, "RPBE": 1.5, "ωB97M-V": 1.84}, {"member": "H* + H* → H₂(g), at two bonded surface atoms (Ga–H and As–H)", "note": "Its own record lists a doubt.", "r²SCAN+rVV10": 1.39, "HSE06-D3(BJ)": 1.46, "rev-vdW-DF2": 1.3, "RPBE": 1.3, "ωB97M-V": 1.66}], "agreement": {"margin": 0.03, "all methods but RPBE": {"on_each_member's_sign": {"agree": 2, "disagree": 0}, "on_each_pair's_order": {"agree": 1, "disagree": 0}}, "all methods": {"on_each_member's_sign": {"agree": 2, "disagree": 0}, "on_each_pair's_order": {"agree": 1, "disagree": 0}}, "HSE06-D3(BJ) against r²SCAN+rVV10": {"on_each_member's_sign": {"agree": 2, "disagree": 0}, "on_each_pair's_order": {"agree": 1, "disagree": 0}, "mean_difference": 0.075, "mean_absolute_difference_as_percent_of_the_mean_size": 5.1, "mean_absolute_difference_in_changes_between_members_as_percent_of_their_mean_size": 5.9}, "rev-vdW-DF2 against r²SCAN+rVV10": {"on_each_member's_sign": {"agree": 2, "disagree": 0}, "on_each_pair's_order": {"agree": 1, "disagree": 0}, "mean_difference": -0.09, "mean_absolute_difference_as_percent_of_the_mean_size": 6.1, "mean_absolute_difference_in_changes_between_members_as_percent_of_their_mean_size": 0.0}, "ωB97M-V against r²SCAN+rVV10": {"on_each_member's_sign": {"agree": 2, "disagree": 0}, "on_each_pair's_order": {"agree": 1, "disagree": 0}, "mean_difference": 0.275, "mean_absolute_difference_as_percent_of_the_mean_size": 18.6, "mean_absolute_difference_in_changes_between_members_as_percent_of_their_mean_size": 5.9}, "RPBE against r²SCAN+rVV10": {"on_each_member's_sign": {"agree": 2, "disagree": 0}, "on_each_pair's_order": {"agree": 1, "disagree": 0}, "mean_difference": -0.075, "mean_absolute_difference_as_percent_of_the_mean_size": 5.1, "mean_absolute_difference_in_changes_between_members_as_percent_of_their_mean_size": 17.6}}}, {"quantity": "the reaction energy, in eV", "methods_and_checks": ["Plane-wave PAW DFT on slabs in the DFT code, with no zero-point terms. A learned potential proposed the structures, r²SCAN+rVV10 converged them, and any other method is a single point on those. This sort of step missed our check against measurements. Against 6 measured barriers to the desorption of H₂ from Si, Ge and diamond, and of HCl and HBr from Ge, with zero-point terms added and the lowest of our mechanisms for each, r²SCAN+rVV10 was off by 0.33 eV on average (15% of their mean size), and too high in 4. On the same structures the error was 0.34 eV (15%) in HSE06-D3(BJ), 0.43 eV (19%) in rev-vdW-DF2, 0.49 eV (21%) in RPBE. Of 8 differences over 0.3 eV between those cases, r²SCAN+rVV10 had the right sign in 8, and was off by 0.63 eV (39%) on average. Most of the references rest on desorption peaks with an assumed prefactor, and are uncertain by about 15%. The largest misses, on diamond, are each for one mechanism. RPBE has no dispersion term, so can put a state that dispersion binds, as it does a large adsorbed molecule, far too high. The methods' agreement is therefore also counted without it."], "members": [{"member": "CH₃* + H* → CH₄(g), at two bonded surface atoms (Ga–CH₃ and As–H)", "note": "Its own record lists a doubt.", "r²SCAN+rVV10": -0.11, "HSE06-D3(BJ)": -0.06, "rev-vdW-DF2": -0.26, "RPBE": -0.65, "ωB97M-V": -0.05}, {"member": "H* + H* → H₂(g), at two bonded surface atoms (Ga–H and As–H)", "note": "Its own record lists a doubt.", "r²SCAN+rVV10": 0.19, "HSE06-D3(BJ)": 0.24, "rev-vdW-DF2": 0.02, "RPBE": -0.15, "ωB97M-V": 0.25}], "agreement": {"margin": 0.03, "all methods but RPBE": {"on_each_member's_sign": {"agree": 1, "disagree": 0, "too_close_to_tell": 1}, "on_each_pair's_order": {"agree": 1, "disagree": 0}}, "all methods": {"on_each_member's_sign": {"agree": 1, "disagree": 1}, "on_each_pair's_order": {"agree": 1, "disagree": 0}}, "HSE06-D3(BJ) against r²SCAN+rVV10": {"on_each_member's_sign": {"agree": 2, "disagree": 0}, "on_each_pair's_order": {"agree": 1, "disagree": 0}, "mean_difference": 0.05, "mean_absolute_difference_as_percent_of_the_mean_size": 33.3, "mean_absolute_difference_in_changes_between_members_as_percent_of_their_mean_size": 0.0}, "rev-vdW-DF2 against r²SCAN+rVV10": {"on_each_member's_sign": {"agree": 1, "disagree": 0, "too_close_to_tell": 1}, "on_each_pair's_order": {"agree": 1, "disagree": 0}, "mean_difference": -0.16, "mean_absolute_difference_as_percent_of_the_mean_size": 106.7, "mean_absolute_difference_in_changes_between_members_as_percent_of_their_mean_size": 6.7}, "ωB97M-V against r²SCAN+rVV10": {"on_each_member's_sign": {"agree": 2, "disagree": 0}, "on_each_pair's_order": {"agree": 1, "disagree": 0}, "mean_difference": 0.06, "mean_absolute_difference_as_percent_of_the_mean_size": 40.0, "mean_absolute_difference_in_changes_between_members_as_percent_of_their_mean_size": 0.0}, "RPBE against r²SCAN+rVV10": {"on_each_member's_sign": {"agree": 1, "disagree": 1}, "on_each_pair's_order": {"agree": 1, "disagree": 0}, "mean_difference": -0.44, "mean_absolute_difference_as_percent_of_the_mean_size": 293.3, "mean_absolute_difference_in_changes_between_members_as_percent_of_their_mean_size": 66.7}}}]}